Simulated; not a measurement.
{"formula": "V12AlSn2Sb", "space_group": "Pmmm", "property": "Mössbauer parameters", "of": {"nucleus": "119Sn"}, "method": {"name": "r²SCAN", "program": "dft", "known_error": "In our tests its isomer shifts missed 27 measured ones by 0.12 mm/s on average, and its splittings were typically a quarter off, and too large for tin(II)."}, "notes": ["The parameters are for atoms at rest. Velocities are for the γ ray of 23.87 keV. The splitting has the sign of eQVzz, for the excited level's tabulated quadrupole moment Q of −132 mb (Stone, IAEA, INDC(NDS)-0833, 2021).", "The hyperfine field rests on the calculated magnetic order, leaves out its orbital and dipolar parts, and isn't given as a value. At Sb in Pd₂MnSb it was 15% too large (Phys. Rev. C 13, OSTI 7362589).", "The isomer shift is against CaSnO₃ or SnO₂, from the density at the nucleus by a straight line that is fitted to the measured shifts of 27 sites. How well it ranks similar crystals hasn't been tested.", "Spin–orbit coupling is left out, which can move the gradients at and beside Sn and Sb. In our tests it moved some heavy elements' by next to nothing, and Bi's in Bi₂Se₃ by over half.", "The gradients are those of the magnetic state, whose order, uneven filling of the orbitals or slight distortion can give a site a gradient or an asymmetry that the structure's symmetry forbids."], "caution": "The crystal's structure or ground state is in some doubt; see the notes after the results.", "values": {"sites": {"Sn": {"isomer_shift_mm_per_s": 1.44, "quadrupole_splitting_mm_per_s": -0.05, "Vzz_1e21_V_per_m2": 0.55, "asymmetry": 0.32, "Vzz_axis": "along b", "contact_hyperfine_field_T": null}}}, "structure": {"cell": {"a": 4.906, "b": 4.934, "c": 9.764}, "sites": [["V", "2i", 0.2676, 0, 0], ["V", "2j", 0.2528, 0, 0.5], ["V", "2r", 0, 0.5, 0.1205], ["V", "2r", 0, 0.5, 0.3727], ["V", "4v", 0.5, 0.2556, 0.243], ["Al", "1f", 0.5, 0.5, 0], ["Sn", "2q", 0, 0, 0.2491], ["Sb", "1h", 0.5, 0.5, 0.5]], "relaxed_in": "r²SCAN", "starting_structure": "a calculated one, made by putting other elements into a structure from the Materials Project or the Crystallography Open Database and relaxing it with the learned potential PET-OMat"}, "ground_state": {"method": "r²SCAN", "program": "dft", "energy_above_hull_meV_per_atom": 49, "magnetic_order": "antiferromagnetic"}, "notes_on_the_results": {"notes": ["At Sn the calculation gives a contact hyperfine field of size 2.9 T.", "By Löwdin's projections, Sn's valence shell holds 1.32 s and 3.40 p electrons, of which the p orbital along the axis of Vzz holds 1.13 electrons, and the two across it 1.14 each on average. These counts move charge from anions to cations, so they compare only between sites with like neighbours, and to about 0.03 electron. In our tests an imbalance of under 0.2 electron followed the gradient poorly. In a few test crystals an s electron was worth about +3.6 mm/s of shift, and a p electron −0.4.", "The remaining notes are on the crystal's structure and ground state.", "DFT often gives a metal weak moments that the real one lacks, so this one's may not be real.", "In its magnetic order, a distortion strains the crystal by up to 0.4% and shifts atoms by up to 0.05 Å, which is averaged out in the structure that is given."]}, "run_times": {"this_property": ["r²SCAN single point with electric field gradients, 2 runs (16 atoms, spin-polarised): 3.8 min (360 k-points) and 8.4 min (800 k-points) on 16 vCPUs (AMD EPYC).", "r²SCAN single point (16 atoms, 392 k-points, spin-polarised): 4.5 min on 16 vCPUs (AMD EPYC).", "Together these used 4.5 vCPU-hours."]}}